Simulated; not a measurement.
{"formula": "CsLa2CuSeS3", "space_group": "Cmcm", "property": "refractive index and optical absorption", "method": {"name": "r²SCAN+rVV10 by independent particles, moved to HSE06's gap, without excitons, local fields, phonons or spin–orbit coupling", "program": "dft", "known_error": "In our tests on 54 crystals with direct gaps over 1.2 eV, it missed the refractive index measured below the gap by 3% on average, while Abbe numbers were about a quarter too high, and absorption near the edge was often only half the measured."}, "notes": ["r²SCAN+rVV10 misplaces the f levels of La, so the transitions from or to them are unreliable.", "The onsets share the error of HSE06's gap. In our tests on 80 compounds of Cu or Ag, HSE06 missed the measured gap by 0.35 eV on average, and was usually too narrow.", "Coordinates of k are in the reciprocal axes of the conventional cell.", "The remaining notes are on the crystal's structure and ground state.", "r²SCAN+rVV10 puts Cu's and Ag's filled d levels too high, so such a compound's gap is typically 0.6 to 1.1 eV too narrow, and can close."], "caution": "Some of these results are doubtful; see the notes after them.", "values": {"refractive_index_at_long_wavelengths": 2.39, "electronic_permittivity": 5.69, "refractive_index_at_589_nm": 2.56, "refractive_index_at_589_nm_by_polarisation": {"along a": 2.55, "along b": 2.44, "along c": 2.68}, "birefringence_at_long_wavelengths": 0.141, "birefringence_at_589_nm": 0.237, "abbe_number": null, "onset_of_direct_absorption_at_1_per_μm_eV": 3.14, "onset_above_band_gap_eV": 1.29, "onset_of_direct_absorption_at_10_per_μm_eV": 3.35, "direct_absorption_at_589_nm_per_μm": 0.59, "efficiency_of_an_ideal_solar_cell_0.5_μm_thick_by_direct_absorption_percent": 9.8}, "structure": {"cell": {"a": 4.207, "b": 14.701, "c": 14.278}, "sites": [["Cs", "4c", 0, 0.1112, 0.25], ["La", "8f", 0, 0.366, 0.0552], ["Cu", "4c", 0, 0.8307, 0.25], ["Se", "4c", 0, 0.4236, 0.25], ["S", "4a", 0, 0, 0], ["S", "8f", 0, 0.254, 0.6115]], "relaxed_in": "r²SCAN+rVV10", "starting_structure": "a calculated one from the Open Quantum Materials Database"}, "ground_state": {"method": "r²SCAN+rVV10", "program": "dft", "energy_above_hull_meV_per_atom": 6, "magnetic_order": "none"}, "notes_on_the_results": {"notes": ["Every transition is moved up by 0.70 eV, which makes the least direct gap 1.92 eV, as in HSE06. The band gap in HSE06 is 1.85 eV, and without phonons nothing is absorbed between the two.", "The transition across r²SCAN+rVV10's least direct gap, at the zone-boundary point k = (0, 1, 0), is forbidden or nearly so: its Kane energy 2|p|²/m is under 0.01 eV. The first transition at that point whose mean Kane energy is 1 eV or more lies 1.43 eV higher.", "Direct absorption that is under 1 per μm, but can still matter in a thick piece, begins at the least direct gap of 1.92 eV.", "Some polarisation reaches 1 per μm at 1.99 eV, but from 2.11 to 3.06 eV none does, and only at 3.17 eV do they all. By axis, it is first reached at 3.16 eV along a, 1.99 eV along b and 3.17 eV along c. In between, the strongest absorption falls back to 0.50 per μm, at 3.03 eV.", "Up to 9 eV, the mean ε₂, smoothed by 0.1 eV, has peaks of 6.2 at 3.8 eV and 7.0 at 8.0 eV.", "Light of 589 nm lies above the direct gap, so the index there is the real part of a complex one, which we haven't tested and which can change fast with the wavelength. The mean index rises by 0.1220 from 656 to 486 nm, for an Abbe number of 12.8, which doesn't count, since the crystal absorbs at or near those wavelengths.", "Sunlight (AM1.5G) offers 18.3 mA/cm² above the band gap of 1.85 eV, of which a film 500 nm thick on a mirror, with no reflection at its front, absorbs 7.0 by direct transitions. With only the radiative loss of a perfect absorber with that gap, a film's efficiency would be 9.8%.", "A weaker band lies below the main absorption, and the onset at 1 per μm may be either's."]}, "run_times": {"this_property": ["HSE06 single point with band energies (16 atoms, 40 k-points, bands at 2 k-points): 35 s on 32 vCPUs (Intel Xeon).", "r²SCAN+rVV10 single point with independent-particle optics (16 atoms, 48 k-points, 24-point k-mesh for the optics, 211 bands, k·p interpolation between the k-points): 3.9 min on 4 vCPUs (Intel Xeon).", "r²SCAN+rVV10 single point with independent-particle optics (16 atoms, 48 k-points, 1 k-point for the optics, 73 empty bands): 89 s on 4 vCPUs (Intel Xeon).", "Together these used 40 vCPU-minutes."]}}